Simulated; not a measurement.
{"series": "Co(iPr-amd)2* → Co(CH3CH(CH2)NC(CH3)NCH(CH3)CH3)(iPr-amd)* + H* (iPr-amd is N,N'-diisopropylacetamidinate, C8H17N2) on CoSi(100)", "what_changes": "the layer that covers the face", "about": "These values are gathered from the members' own records, and the series may have further members that aren't given here. A pair of members is compared in the methods that have both. The methods disagree on it if two put it in opposite orders, each by more than any stated margin, and it's otherwise too close to tell if one is within that margin. Signs are counted likewise. A percentage is null where the mean size is within the margin. Agreement between methods doesn't show that they're right.", "quantities": [{"quantity": "the top above the free molecule, in eV", "methods_and_checks": ["Plane-wave PAW DFT. rev-vdW-DF2 made the structures and vibrations, from starts that learned potentials proposed, and r²SCAN+rVV10, optB88-vdW and RPBE are single points on those structures. optB88-vdW is close kin to rev-vdW-DF2, so their agreement shows little. RPBE has no dispersion, so it binds large fragments too weakly, to the slab and to each other. A star marks what is adsorbed. Energies are electronic, with no zero-point energy unless they say so. PET-MAD ran with D3 dispersion. A covered cell keeps its whole layer, and no barrier to getting through that is counted. Against 15 barriers of small molecules on Ru, Rh, Ir and NiAl, derived from measurements (three are those of functionals that match molecular beams, one of them RPBE), the mean absolute error was 0.41 eV (46% of the mean size) in rev-vdW-DF2, 0.50 (55%) in r²SCAN+rVV10, 0.35 (39%) in optB88-vdW and 0.16 (18%) in RPBE. On average rev-vdW-DF2 put the 7 from the gas 0.56 eV (77%) too low, the 5 splittings on the surface 0.29 eV (31%) too low and the 3 recombinations 0.28 eV (22%) too high. In rev-vdW-DF2, 29 differences between them of over 0.2 eV (0.87 on average) were 58% off, and 86% had the right sign. So rev-vdW-DF2 missed our pass mark (0.2 eV and 25%, with differences under 50% off and 85% right in sign). RPBE met it. Trends between faces are barely tested. No measured case had a halogen, a precursor or a large ligand, or was on Mo or a silicide. That check is of clean faces. Among spectators only two values were checked, water's binding among O on Ru and CO's barrier to burning among O on Rh (with 0.44 of a layer, against the measured 0.5), and the mean absolute error was 0.18 eV (20% of the mean size) in rev-vdW-DF2, 0.33 (37%) in r²SCAN+rVV10, 0.18 (21%) in optB88-vdW and 0.27 (30%) in RPBE. These are too few for a pass."], "members": [{"member": "none", "rev-vdW-DF2": -3.83, "r²SCAN+rVV10": -3.5, "optB88-vdW": -3.81, "RPBE": 0.37}, {"member": "iPr-amd*, 1 in the cell, or 0.6 a nm² (iPr-amd is N,N'-diisopropylacetamidinate, C8H17N2)", "note": "Its own record lists doubts.", "rev-vdW-DF2": -1.49, "optB88-vdW": -1.67, "RPBE": 3.91}, {"member": "N(CH3)2*, 3 in the cell, or 1.9 a nm²", "note": "On the lowest proposed path DFT couldn't converge this step's saddle, so the barrier is only an estimate, which may be too high or too low. Its own record lists doubts.", "r²SCAN+rVV10": -2.03, "optB88-vdW": -2.42, "RPBE": 3.12}, {"member": "CH3*, 4 in the cell, or 2.6 a nm²", "note": "Its own record lists doubts.", "rev-vdW-DF2": -2.27, "r²SCAN+rVV10": -1.81, "RPBE": 2.44}, {"member": "I*, 6 in the cell, or 3.8 a nm²", "note": "Its own record lists doubts.", "rev-vdW-DF2": -1.05, "optB88-vdW": -1.36, "RPBE": 2.1}, {"member": "Cl*, 8 in the cell, or 5.1 a nm²", "note": "Its own record lists doubts. ", "rev-vdW-DF2": -0.38, "optB88-vdW": -0.61, "RPBE": 5.63}, {"member": "H*, 16 in the cell, or 10.2 a nm²", "note": "Its own record lists doubts.", "rev-vdW-DF2": -1.61, "r²SCAN+rVV10": -1.1, "optB88-vdW": -1.46, "RPBE": 3.01}, {"member": "Si*, 22 in the cell, or 14.1 a nm²", "note": "Its own record lists doubts.", "rev-vdW-DF2": -0.16, "r²SCAN+rVV10": 0.61, "optB88-vdW": -0.41, "RPBE": 2.88}, {"member": "Co*, 32 in the cell, or 20.5 a nm²", "note": "Its own record lists doubts.", "rev-vdW-DF2": -4.31, "optB88-vdW": -4.33, "RPBE": 0.35}]}]}